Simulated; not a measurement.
{"material": "amorphous SiO₂/largely crystalline HfO₂ with an oxide layer of 50% Gd and 50% Zr", "family": "dipole layers between amorphous silica and largely crystalline hafnia", "design": {"dopant": "Gd", "codopant": "Zr", "share": 50}, "added_cations_1e14_per_cm2": {"Gd": 3.63, "Zr": 3.63}, "method": "Learned potentials made this structure. NEP89 quenched the two films, and PET-MAD relaxed them, and then, with every mass set to 25 u, melted the middle of the stack at 5000 K, held it at 3200 K for 4.5 ps, cooled it to 1400 K in 9 ps and then to 100 K, and relaxed it. r²SCAN in VASP at 420 eV (PAW, Γ point, dipole correction) then relaxed it for up to 12 steps, towards 0.12 eV/Å. Atoms tagged 0 stayed where the potentials put them, and those tagged 2 moved as one body. A threshold shift is the vacuum step of a blank, which is the same stack with a layer of HfO₂, less this stack's. The learned potential is poor for open 4f shells, so it melted Y in place of Gd, and only the DFT relaxation tells the two apart. There Gd is trivalent, with its 4f electrons held in the core, so their levels are left out of the gap. Our DFT code has no PAW file of Eu, Gd or Yb with 4f in the core, so VASP calculated these cells. The undoped ones are our DFT code's.", "check_against_measurements": "This method missed its check: for six elements, differences between mean shifts were 0.32 V off, where 0.25 was allowed and predicting no change gives 0.44. That supports a large change's direction, and not its size. The other quantities are unchecked. Measured with Gd alone, in other stacks: about −0.35 V from a cap of unknown dose, though +0.11 V without the gate's silicon overlayer (Caraveo-Frescas et al., Applied Physics Letters, 2012). No measured shift was compared for Zr.", "limits": "There is no silicon channel, gate metal or fixed charge, and the layer was put at the interface by hand. The potentials have no explicit long-range electrostatics. PET-MAD's energies favour large dipoles more than r²SCAN's do, so it probably exaggerates differences between layers. The slab's free faces can set its gap. The melt's height is fixed by an assumed volume for each oxide, which the added thickness mostly repeats.", "note": "This is one small glass. Its step scatters from glass to glass by 0.6 to 1.2 V, depending on the layer, so only the mean of many is a prediction. A state's shares are of its weight inside VASP's PAW spheres, and another division would give other shares.", "zero_of_the_shifts": "The blank only adds HfO₂ to HfO₂, which should shift nothing, yet its vacuum step lies 0.26 ± 0.05 V from that of the stack with no layer, for an unknown cause. So the zero of these shifts is unsure by about that much, and those from the blank were mostly more negative than the measured ones. This layer's mean shift is negative from the blank and positive from the stack with no layer, so the calculation doesn't show which way it moves a threshold.", "threshold_shift_of_all_cells_V": {"mean": -0.202, "standard_error": 0.063, "cells": 128, "mean_from_the_stack_with_no_layer": 0.063}, "r2SCAN": {"vacuum_step_hafnia_less_silica_eV": -0.972, "slab_gap_eV": 4.244, "highest_filled_state_shares": {"O": 0.92, "Si": 0.0, "Hf": 0.06, "Zr": 0.0, "Gd": 0.01}, "lowest_empty_state_shares": {"O": 0.13, "Si": 0.0, "Hf": 0.16, "Zr": 0.64, "Gd": 0.06}, "threshold_shift_V": 0.425, "largest_force_left_eV_per_angstrom": 0.24, "dopants": {"Gd": {"effective_coordination_number": 5.37, "oxygen_bond_angstrom": 2.271, "share_of_its_oxygens_on_Si": 0.39, "share_of_its_oxygens_on_Hf": 0.5}, "Zr": {"effective_coordination_number": 4.99, "oxygen_bond_angstrom": 2.048, "share_of_its_oxygens_on_Si": 0.39, "share_of_its_oxygens_on_Hf": 0.5}}, "Si_O_Si_bridges": 41, "oxygens_on_one_Si": 14, "O_O_bonds": 0}, "structure_from_the_learned_potentials": {"cell_angstrom": [10.5, 10.5, 29.0], "elements": "O O Si Si O O O O O Si O O O Si Si Si O O Si O Si O O Si O Si O Si O O O O O O O Si Si O Si O Si Si Si O O O Si Si O Si O O O O Si O O Si O O O O O O Si O O O O O Si O Hf O O O O Hf Hf Hf O O O O O Hf O Hf O Hf O O O O Hf Hf O O Hf O O O Hf Hf Hf O O O O Hf O O Hf O O Hf Hf O O O O O O O O Hf O Hf O O O O Hf O O O Hf Hf O Hf O O Hf O Zr O O Gd O O O O Zr Gd O O Zr O O O O Gd O O Zr Gd", "tags": "0101110001010011111010110011101101100000001000010100000110111011010100112212122211112121211122221212111212221122211211221221111211121221222112121111111111111111111111", "positions_angstrom": [[4.548, 9.423, 6.165], [9.632, 3.632, 9.303], [1.286, 8.733, 8.774], [2.44, 1.916, 9.18], [0.031, 1.182, 13.792], [4.855, 10.091, 11.487], [8.358, 1.677, 8.336], [8.595, 7.397, 7.629], [8.01, 4.345, 7.441], [3.953, 6.173, 10.142], [7.079, 8.586, 5.676], [0.141, 0.885, 11.123], [4.397, 6.359, 8.552], [4.321, 5.8, 7.056], [5.216, 8.517, 11.832], [0.984, 10.393, 14.066], [8.887, 8.716, 9.967], [8.646, 9.04, 12.694], [9.46, 4.612, 10.594], [0.946, 1.65, 8.318], [9.352, 7.36, 9.107], [2.76, 8.645, 8.087], [5.91, 1.164, 9.506], [3.968, 3.362, 11.309], [8.089, 6.135, 5.45], [7.242, 4.876, 6.096], [6.658, 8.283, 11.111], [5.767, 0.829, 11.044], [5.252, 8.359, 13.415], [6.336, 0.711, 5.194], [4.312, 7.487, 11.004], [2.353, 6.111, 10.356], [6.229, 2.314, 7.233], [6.049, 6.763, 16.519], [2.766, 3.164, 10.196], [0.662, 1.818, 6.707], [0.393, 9.435, 6.1], [3.767, 2.085, 8.167], [6.037, 2.273, 5.635], [2.039, 2.406, 6.131], [8.977, 3.139, 7.905], [6.831, 1.205, 8.234], [1.491, 0.042, 11.161], [0.237, 0.528, 5.801], [6.647, 10.227, 7.613], [4.456, 2.57, 5.495], [3.451, 2.866, 6.75], [7.978, 9.166, 11.243], [1.895, 8.942, 5.658], [1.343, 6.018, 11.623], [9.952, 2.892, 6.622], [6.951, 3.549, 5.124], [3.434, 4.455, 7.032], [9.718, 8.455, 5.506], [8.378, 7.651, 6.042], [5.191, 2.254, 11.571], [2.658, 0.724, 10.236], [3.227, 8.516, 6.513], [7.385, 0.327, 11.363], [0.427, 4.715, 11.288], [1.944, 10.283, 12.748], [3.613, 6.975, 6.185], [1.86, 4.152, 15.878], [3.31, 3.327, 12.793], [6.135, 9.835, 6.115], [8.577, 3.875, 11.772], [0.512, 7.299, 8.951], [8.923, 6.044, 9.989], [0.296, 9.447, 7.713], [5.799, 5.492, 6.49], [5.495, 5.219, 16.44], [1.348, 9.177, 10.312], [1.528, 0.194, 22.346], [5.363, 8.949, 21.867], [1.296, 0.244, 20.215], [0.16, 0.198, 23.819], [1.332, 7.344, 20.088], [9.365, 1.944, 23.447], [1.527, 7.195, 22.345], [9.365, 8.943, 23.449], [1.374, 2.006, 18.248], [7.726, 6.509, 13.643], [1.549, 5.405, 18.289], [1.283, 3.69, 20.175], [5.408, 7.198, 23.825], [10.341, 9.007, 16.419], [8.22, 0.194, 23.875], [5.322, 5.344, 19.745], [2.64, 1.944, 22.063], [10.437, 5.453, 19.724], [3.631, 9.068, 18.1], [9.363, 3.672, 16.205], [0.16, 7.197, 23.82], [8.22, 3.695, 23.874], [4.112, 8.943, 23.45], [6.776, 7.195, 22.351], [6.746, 2.012, 18.208], [0.112, 5.45, 21.862], [2.636, 0.303, 18.637], [7.888, 1.945, 22.063], [1.132, 7.278, 16.553], [9.249, 1.801, 17.922], [8.045, 3.66, 17.912], [1.527, 3.695, 22.346], [5.155, 8.908, 19.63], [8.219, 7.194, 23.876], [5.408, 0.196, 23.824], [7.889, 5.446, 22.062], [4.044, 0.183, 20.035], [5.294, 1.972, 19.732], [7.89, 8.944, 22.063], [5.408, 3.696, 23.826], [4.112, 5.444, 23.452], [4.426, 4.838, 17.65], [6.892, 5.228, 18.517], [4.113, 1.943, 23.452], [7.849, 0.238, 18.453], [9.322, 7.166, 19.957], [0.113, 8.949, 21.863], [5.362, 5.449, 21.868], [2.212, 5.884, 13.006], [0.16, 3.696, 23.818], [2.967, 3.695, 23.874], [6.433, 7.254, 20.173], [8.32, 2.245, 14.23], [10.432, 2.0, 19.7], [6.448, 3.602, 20.31], [6.777, 0.194, 22.352], [9.235, 0.26, 19.968], [9.268, 3.742, 19.642], [10.108, 5.532, 14.437], [2.968, 0.194, 23.874], [2.353, 7.451, 18.346], [0.112, 1.949, 21.861], [2.641, 8.945, 22.059], [9.426, 5.593, 17.854], [9.364, 5.444, 23.448], [6.776, 3.695, 22.351], [5.361, 1.95, 21.868], [2.694, 3.618, 18.454], [8.765, 0.006, 16.163], [2.967, 7.194, 23.873], [10.316, 8.975, 19.823], [2.64, 5.445, 22.061], [0.291, 5.389, 16.326], [4.662, 5.142, 15.022], [9.125, 9.002, 18.141], [7.754, 7.218, 18.266], [6.798, 4.237, 16.172], [4.025, 6.985, 19.428], [0.316, 8.92, 14.312], [4.595, 4.814, 10.844], [9.609, 7.387, 13.562], [6.733, 7.961, 14.865], [0.262, 7.167, 11.965], [6.498, 9.157, 18.126], [2.966, 4.591, 14.232], [3.963, 3.743, 19.955], [1.117, 0.19, 15.719], [6.557, 0.227, 20.147], [1.118, 9.217, 18.194], [8.129, 4.428, 14.3], [8.908, 7.761, 15.707], [3.873, 1.9, 18.151], [9.651, 1.667, 15.649], [9.05, 1.724, 12.188]]}, "structure_after_r2SCAN": {"cell_angstrom": [10.5, 10.5, 29.0], "elements": "O O Si Si O O O O O Si O O O Si Si Si O O Si O Si O O Si O Si O Si O O O O O O O Si Si O Si O Si Si Si O O O Si Si O Si O O O O Si O O Si O O O O O O Si O O O O O Si O Hf O O O O Hf Hf Hf O O O O O Hf O Hf O Hf O O O O Hf Hf O O Hf O O O Hf Hf Hf O O O O Hf O O Hf O O Hf Hf O O O O O O O O Hf O Hf O O O O Hf O O O Hf Hf O Hf O O Hf O Zr O O Gd O O O O Zr Gd O O Zr O O O O Gd O O Zr Gd", "tags": "0101110001010011111010110011101101100000001000010100000110111011010100112212122211112121211122221212111212221122211211221221111211121221222112121111111111111111111111", "positions_angstrom": [[4.548, 9.423, 6.165], [9.638, 3.64, 9.296], [1.286, 8.733, 8.774], [2.435, 1.907, 9.15], [0.214, 1.467, 13.635], [4.853, 10.026, 11.349], [8.358, 1.677, 8.336], [8.595, 7.397, 7.629], [8.01, 4.345, 7.441], [3.996, 6.141, 10.128], [7.079, 8.586, 5.676], [0.238, 0.941, 10.98], [4.397, 6.359, 8.552], [4.321, 5.8, 7.056], [5.283, 8.499, 11.801], [1.148, 10.663, 13.915], [8.915, 8.77, 9.912], [8.726, 9.281, 12.61], [9.489, 4.674, 10.547], [0.946, 1.65, 8.318], [9.357, 7.392, 9.09], [2.76, 8.645, 8.087], [5.867, 1.24, 9.466], [3.933, 3.328, 11.29], [8.089, 6.135, 5.45], [7.242, 4.876, 6.096], [6.735, 8.286, 11.09], [5.718, 0.809, 10.976], [5.379, 8.499, 13.389], [6.336, 0.711, 5.194], [4.413, 7.383, 11.059], [2.394, 6.138, 10.272], [6.229, 2.314, 7.233], [6.231, 7.056, 16.279], [2.693, 3.109, 10.23], [0.662, 1.818, 6.707], [0.393, 9.435, 6.1], [3.767, 2.085, 8.167], [6.037, 2.273, 5.635], [2.039, 2.406, 6.131], [8.977, 3.139, 7.905], [6.831, 1.205, 8.234], [1.576, 0.083, 11.069], [0.237, 0.528, 5.801], [6.647, 10.227, 7.613], [4.456, 2.57, 5.495], [3.451, 2.866, 6.75], [8.004, 9.242, 11.176], [1.895, 8.942, 5.658], [1.384, 6.093, 11.539], [9.952, 2.892, 6.622], [6.951, 3.549, 5.124], [3.434, 4.455, 7.032], [9.718, 8.455, 5.506], [8.378, 7.651, 6.042], [5.116, 2.192, 11.568], [2.756, 0.656, 10.096], [3.227, 8.516, 6.513], [7.35, 0.361, 11.252], [0.465, 4.789, 11.214], [2.12, 10.478, 12.628], [3.613, 6.975, 6.185], [2.094, 4.404, 15.809], [3.314, 3.373, 12.786], [6.135, 9.835, 6.115], [8.618, 3.977, 11.741], [0.512, 7.299, 8.951], [8.915, 6.082, 9.957], [0.296, 9.447, 7.713], [5.799, 5.492, 6.49], [5.701, 5.512, 16.172], [1.375, 9.177, 10.308], [1.814, 0.525, 22.036], [5.649, 9.279, 21.557], [1.585, 0.556, 19.918], [0.446, 0.529, 23.509], [1.64, 7.677, 19.82], [9.651, 2.275, 23.136], [1.813, 7.525, 22.035], [9.651, 9.273, 23.139], [1.624, 2.309, 17.971], [7.884, 6.831, 13.577], [1.785, 5.737, 18.055], [1.562, 3.999, 19.885], [5.694, 7.528, 23.515], [10.6, 9.267, 16.24], [8.506, 0.525, 23.564], [5.557, 5.67, 19.465], [2.926, 2.275, 21.752], [10.709, 5.748, 19.462], [3.89, 9.381, 17.841], [9.542, 3.939, 15.982], [0.446, 7.528, 23.51], [8.506, 4.026, 23.563], [4.398, 9.274, 23.14], [7.062, 7.525, 22.041], [6.994, 2.299, 17.936], [0.399, 5.781, 21.552], [2.908, 0.619, 18.345], [8.174, 2.275, 21.753], [1.374, 7.556, 16.302], [9.483, 2.071, 17.668], [8.249, 3.952, 17.721], [1.814, 4.025, 22.035], [5.43, 9.235, 19.33], [8.505, 7.524, 23.566], [5.694, 0.527, 23.514], [8.175, 5.776, 21.752], [4.33, 0.518, 19.72], [5.541, 2.302, 19.433], [8.177, 9.274, 21.753], [5.694, 4.027, 23.515], [4.398, 5.775, 23.141], [4.614, 5.186, 17.37], [7.116, 5.539, 18.256], [4.399, 2.274, 23.142], [8.112, 0.531, 18.204], [9.641, 7.472, 19.668], [0.399, 9.28, 21.552], [5.648, 5.78, 21.558], [2.3, 5.985, 12.888], [0.446, 4.027, 23.508], [3.253, 4.026, 23.563], [6.7, 7.598, 19.88], [8.405, 2.393, 14.105], [10.7, 2.294, 19.424], [6.74, 3.908, 19.994], [7.063, 0.524, 22.042], [9.52, 0.574, 19.709], [9.549, 4.022, 19.378], [10.284, 5.742, 14.227], [3.254, 0.525, 23.564], [2.626, 7.749, 18.083], [0.399, 2.28, 21.55], [2.927, 9.276, 21.749], [9.664, 5.837, 17.634], [9.65, 5.775, 23.137], [7.062, 4.026, 22.041], [5.647, 2.28, 21.557], [2.922, 3.928, 18.153], [8.916, 0.209, 15.93], [3.253, 7.525, 23.562], [10.609, 9.292, 19.557], [2.926, 5.776, 21.751], [0.475, 5.67, 16.115], [4.917, 5.348, 14.729], [9.4, 9.342, 17.921], [8.042, 7.517, 17.979], [6.994, 4.51, 15.985], [4.304, 7.31, 19.144], [0.417, 9.218, 14.132], [4.598, 4.741, 10.776], [9.753, 7.613, 13.472], [6.954, 8.423, 14.806], [0.322, 7.262, 11.842], [6.748, 9.48, 17.802], [3.155, 4.763, 14.129], [4.243, 4.06, 19.636], [1.336, 0.438, 15.55], [6.827, 0.524, 19.856], [1.397, 9.502, 17.925], [8.247, 4.649, 14.072], [9.192, 7.928, 15.631], [4.118, 2.229, 17.863], [9.786, 1.92, 15.478], [9.1, 1.758, 12.069]]}, "run_times": ["melt and quench of 2 cells with the learned potential PET-MAD, 64 runs (166 atoms): 2,068 to 4,930 s each on 4 vCPUs (AMD EPYC, Intel Xeon).", "r²SCAN relaxation in VASP, 128 runs (166 atoms): 1,004 to 11,550 s each on 16 vCPUs (AMD EPYC, Intel Xeon).", "HSE06 single point in VASP, 4 runs (166 atoms): 1,607 to 2,056 s each on 16 vCPUs (AMD EPYC, Intel Xeon)."]}